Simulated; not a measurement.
{"formula": "Li2PbGeS4", "space_group": "I-42m", "property": "large polarons", "method": {"name": "r²SCAN, by Fröhlich's model and Feynman's solution of it, from the band masses, the Born charges and the vibrations at Γ", "program": "dft", "known_error": "In our tests on six simple semiconductors and halides, the electrons' coupling lay within 20% of the value that follows from measurements in five (listed by Devreese, arXiv:cond-mat/0004497) and was half of it in CuCl (whose measured phonon we took from memory), and holes, edges of d or f bands and compounds of Pb, Bi or Po weren't tested."}, "notes": ["Spin–orbit coupling is left out. Where an edge is made of the levels of Pb, other than s levels, it can change that carrier's mass severalfold, and the other values change with the mass.", "Masses are in electron masses, at the polar phonons' energy from each band edge, and α is the Fröhlich coupling. The model leaves out short-range forces, which can trap a carrier whatever its α.", "Here k is in the reciprocal vectors of the cell that is given.", "The remaining notes are on the crystal's structure and ground state.", "The gap in r²SCAN is typically 20 to 30% too narrow, by our tests.", "With spin–orbit coupling a gap in r²SCAN is usually too narrow, so it needn't be nearer the real one than the gap without."], "caution": "Some of these results are doubtful; see the notes after them.", "values": {"electron_frohlich_coupling": null, "electron_polaron_binding_meV": null, "electron_polaron_mass_m_e": null, "hole_frohlich_coupling": 3.6, "hole_polaron_binding_meV": 72, "hole_polaron_mass_m_e": 1.7, "mean_longitudinal_polar_phonon_meV": 19}, "structure": {"cell": {"a": 6.523, "c": 7.872}, "sites": [["Li", "4d", 0, 0.5, 0.25], ["Pb", "2a", 0, 0, 0], ["Ge", "2b", 0, 0, 0.5], ["S", "8i", 0.197, 0.197, 0.3388]], "relaxed_in": "r²SCAN", "starting_structure": "a measured one from the Crystallography Open Database"}, "ground_state": {"method": "r²SCAN", "program": "dft", "energy_above_hull_meV_per_atom": 0, "magnetic_order": "none"}, "notes_on_the_results": {"notes": ["ε∞ is 6.70 and ε₀ is too large to be sure of, and 1/ε∞ − 1/ε₀, as a mean over directions, is 0.146. The longitudinal polar modes that screen most lie between 10 and 54 meV. One mean stands for them only roughly.", "Electrons, at a point near k = (0.29, 0.29, 0.57): the conductivity mass is 0.42, and α uses ⟨√m⟩² = 0.50. Summed over the polar modes, α is 2.93, and with a mean phonon of 19 meV the length √(ħ/2mω) is 19.9 Å. The polaron is bound by 58.7 meV, and its mass is 0.86. With the band's anisotropy, the coupling adds to the polaron's mass, to first order, as α = 3.40 would in a round band. By direction and band, the masses run from about 0.23 to 0.84 or more, so one mass stands for them only roughly. The conductivity mass and the polaron's mass are unsure, since they depend on how the band is interpolated and averaged between the calculated directions. None of these numbers for the electrons counts as a value, since in r²SCAN another valley at a point near k = (0.7, 0, 0.14), or a flat stretch of the band, lies within 0.05 eV of their edge, and the model leaves that out.", "Holes, at the zone-boundary point k = (0.5, 0, 0.5): the conductivity mass is 0.57, and α uses ⟨√m⟩² = 0.75. Summed over the polar modes, α is 3.60, and with a mean phonon of 19 meV the length √(ħ/2mω) is 16.3 Å. The polaron is bound by 72.1 meV, and its mass is 1.7. With the band's anisotropy, the coupling adds to the polaron's mass, to first order, as α = 4.74 would in a round band. By direction and band, the masses run from about 0.29 to 6.6 or more, so one mass stands for them only roughly. Another valley at the zone-boundary point k = (0, 0, 1), 0.06 eV further from the gap, is left out.", "Each band within 0.12 eV of an edge is calculated out to 0.4 Å⁻¹ from it, and interpolated smoothly between the calculated directions. The conductivity mass is from the carriers' mean squared speed in those bands, by Boltzmann's weights. Their kT is set to two fifths of the phonons' energy, so that a parabolic band's current would be carried at that energy.", "For the coupling and the range of masses, a band is taken as a parabola in each direction, which understates α and the polaron's mass where it flattens further out. Where it doesn't reach the phonons' energy, the parabola is fitted where it comes nearest to that, and is rough. In the coupling, a split-off band counts by its Boltzmann factor at 300 K, or is left out if it's over 0.04 eV away and flat in some direction. A polaron's mass is the conductivity mass times the factor that Feynman's whole solution gives for the ellipsoid that best fits its band.", "The lowest vibration at Γ, at 13 cm⁻¹, is too near zero to tell whether the crystal would distort."]}, "run_times": {"this_property": ["r²SCAN DFPT Γ-point phonons, permittivity and Born charges with their ground state (8 atoms, 5×5×5 k-mesh, further k-points of its own for the field's response): 23 s on 16 vCPUs (AMD EPYC).", "r²SCAN DFPT Γ-point phonons with their ground state (8 atoms, 7×7×7 k-mesh): 25 s on 16 vCPUs (AMD EPYC).", "r²SCAN single point with band energies (8 atoms, 75 k-points, bands at 190 k-points): 10 s on 16 vCPUs (AMD EPYC).", "r²SCAN single point with band energies, 7 runs (8 atoms, 75 k-points): from 4 s (bands at 1 k-point) to 13 s (bands at 105 k-points) on 4 vCPUs (AMD EPYC), summing to 53 s.", "r²SCAN single point with band energies, 2 runs (8 atoms, 75 k-points): 5 s (bands at 15 k-points) and 6 s (bands at 10 k-points) on 4 vCPUs (Intel Xeon).", "Together these used 20 vCPU-minutes."]}}